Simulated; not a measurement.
{"formula": "La6CoTe2", "space_group": "P-62m", "property": "altermagnetism and spin splitting", "method": {"name": "r²SCAN+rVV10", "program": "dft", "known_error": "Its classing of a given order agreed with a second analysis for all 137 antiferromagnets in our tests, so it is as sure as the calculated order and structure."}, "notes": ["The values leave out spin–orbit coupling."], "caution": "The crystal's structure or ground state is in some doubt; see the notes after the results.", "structure": {"cell": {"a": 8.778, "c": 4.016}, "sites": [["La", "3f", 0.4154, 0, 0], ["La", "3g", 0.7668, 0, 0.5], ["Co", "1a", 0, 0, 0], ["Te", "2d", "1/3", "2/3", 0.5]], "relaxed_in": "r²SCAN+rVV10", "starting_structure": "a calculated one from the Alexandria database"}, "values": {"is_altermagnet": false, "largest_spin_moment_within_a_sphere_μB": 0.17}, "ground_state": {"method": "r²SCAN+rVV10", "program": "dft", "energy_above_hull_meV_per_atom": 37, "magnetic_order": "antiferromagnetic", "kind_of_order_is_decided_in_this_method": false}, "notes_on_the_results": {"notes": ["In the calculated order, spins are opposed in 2/3 of the Co–La1 pairs at 3.65 Å and in none of the Co–Co pairs at 4.02 Å. An element's sites are numbered as they come in the structure. The real crystal's pattern can be another.", "It isn't an altermagnet, since a translation takes one spin's atoms to the other's, which makes the two spins' bands the same at every k-point. None of the orders that were searched is one.", "The remaining notes are on the crystal's structure and ground state.", "The magnetic order is undecided, since the lowest states are too close to rank with confidence. DFT often gives a metal weak moments that the real one lacks, so this one's may not be real.", "In its magnetic order, a distortion strains the crystal by up to 0.2% and shifts atoms by up to 0.03 Å, which is averaged out in the structure that is given."]}}